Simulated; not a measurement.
{"formula": "Pd2P2O7", "space_group": "C2/m", "property": "refractive index and optical absorption", "method": {"name": "r²SCAN by independent particles, moved to HSE06's gap, without excitons, local fields, phonons or spin–orbit coupling", "program": "dft", "known_error": "In our tests on 54 crystals with direct gaps over 1.2 eV, it missed the refractive index measured below the gap by 3% on average, while Abbe numbers were about a quarter too high, and absorption near the edge was often only half the measured."}, "notes": ["If this gap lies between the filled and the empty d levels of Pd, excitations within that shell can absorb light far below it.", "The onsets share the error of HSE06's gap. We have no test on such crystals, and in our tests on nine compounds of Pd, Pt or Ir without moments, none an oxide, fluoride or chloride, HSE06 missed the measured gap by 0.3 eV on average, either way.", "Coordinates of k are in the reciprocal axes of the conventional cell."], "caution": "Some of these results are doubtful; see the notes after them.", "values": {"refractive_index_at_long_wavelengths": 1.93, "electronic_permittivity": 3.73, "refractive_index_at_589_nm": 2.01, "refractive_index_at_589_nm_by_polarisation": {"at 31° from a": 1.72, "at 54° from c": 2.14, "along b": 2.14}, "birefringence_at_long_wavelengths": 0.351, "birefringence_at_589_nm": 0.423, "abbe_number": 13, "onset_of_direct_absorption_at_1_per_μm_eV": 3.06, "onset_above_band_gap_eV": 0.29, "onset_of_direct_absorption_at_10_per_μm_eV": 3.44, "direct_absorption_at_589_nm_per_μm": 0, "efficiency_of_an_ideal_solar_cell_0.5_μm_thick_by_direct_absorption_percent": 4.2}, "structure": {"cell": {"a": 7.978, "b": 8.468, "c": 4.498, "beta": 113.31}, "sites": [["Pd", "4g", 0, 0.3137, 0], ["P", "4i", 0.1746, 0, 0.4175], ["O", "2c", 0, 0, 0.5], ["O", "4i", 0.342, 0, 0.7476], ["O", "8j", 0.1802, 0.1491, 0.2387]], "relaxed_in": "r²SCAN", "starting_structure": "a calculated one from the Open Quantum Materials Database"}, "ground_state": {"method": "r²SCAN", "program": "dft", "energy_above_hull_meV_per_atom": 46, "magnetic_order": "none"}, "notes_on_the_results": {"notes": ["Every transition is moved up by 1.72 eV, which makes the least direct gap 2.77 eV, as in HSE06. That is also its band gap.", "The transition across r²SCAN's least direct gap, at a point near k = (0.86, 0, −0.41), is forbidden or nearly so: its Kane energy 2|p|²/m is under 0.01 eV. The first transition at that point whose mean Kane energy is 1 eV or more lies 2.20 eV higher.", "Some polarisation reaches 1 per μm at 3.04 eV, and at 3.14 eV all of them do, a spread of 0.10 eV. The first polarisation lies at 43° from a and the last at 19° from c, 89° apart.", "Up to 10 eV, the mean ε₂, smoothed by 0.1 eV, has peaks of 3.3 at 3.9 eV, 1.4 at 5.1 eV, 2.3 at 6.3 eV and 2.6 at 8.6 eV.", "Sunlight (AM1.5G) offers 3.4 mA/cm² above the band gap of 2.77 eV, of which a film 500 nm thick on a mirror, with no reflection at its front, absorbs 1.9. With only the radiative loss of a perfect absorber with that gap, a film's efficiency would be 4.2%. That is as uncertain as the absorption near the edge.", "The shift exceeds the gap that it corrects, so the strength of the absorption near the edge is uncertain.", "The remaining notes are on the crystal's structure and ground state.", "The crystal's relaxation began in space group C2 with 11 atoms in the primitive cell, and ended within 0.03 Å of the higher symmetry of space group C2/m.", "The crystal lies 46 meV per atom above another structure of this formula, one from the Materials Project in space group C2/c.", "In our tests on compounds of Rh, Ir, Pd, Pt or Au with oxygen or a halogen, so narrow a gap in r²SCAN was typically 45 to 65% narrower than HSE06's, which may itself be too wide."]}, "run_times": {"this_property": ["HSE06 single point with band energies (11 atoms, 147 k-points, bands at 8 k-points): 46 s on 16 vCPUs (Intel Xeon).", "r²SCAN single point with independent-particle optics (11 atoms, 120 k-points, 60-point k-mesh for the optics, 86 bands, k·p interpolation between the k-points): 35 s on 4 vCPUs (AMD EPYC).", "r²SCAN single point with independent-particle optics (11 atoms, 120 k-points, 1 k-point for the optics, 25 empty bands): 15 s on 4 vCPUs (AMD EPYC).", "Together these used 16 vCPU-minutes."]}}